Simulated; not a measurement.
{"case": "C in place of N at the interface of Pt(001) on GaN(0001)", "method": "The results below are calculated by density functional theory, and not measured. Each follows the name of its functional. The learned potential PET-MAD relaxed 97 starting structures. From its lowest and displacements of the best, r²SCAN in our DFT code (PAW, 500 eV, Gaussian smearing of 0.1 eV) relaxed 21 to 0.02 eV/Å on a shifted 4×2 k-mesh, and gave the listed sites' values on 7×4. The slab has a dipole correction. Its two ends are held, at the distance that PET-MAD's relaxation or else the clean cell gave, unless r²SCAN's stress across it was over 0.3 GPa and so reset that. HSE06, also in our DFT code, ran on the whole cell at r²SCAN's structures. Its value is its difference from r²SCAN on 2×2, added to r²SCAN's. Taking that on 2×2 with another shift instead moves the energies and shifts that are given by up to 0.03 eV. For 4 of HSE06's sites our DFT code warned that a state with a gap or unpaired electrons might lie lower, which wasn't pursued. Band edges are the bulk crystal's in the same functional, placed in the cell by the potential at its atoms. For the lower density, only each region's lowest site, and any undistorted rival of a distorted one, were relaxed again by r²SCAN in a wider cell, with spin where they had it and values on 3×3. The meshes leave a change of under about 0.03 eV between the densities unresolved. A site has spin only where a moment is given. Nothing has spin–orbit coupling.", "check_against_measurements": "Too few measurements were found to check this method on compounds: r²SCAN missed 5 measured shifts of the barrier, all but one by hydrogen at an unknown density, by 0.06 eV (root mean square), against 0.14 eV for guessing no change. At contacts on Si and Ge the same method failed its checks of both segregation energies and shifts. No measurement tested a segregation or partition energy at a contact on a compound, which site is lowest, the barriers themselves, or any value in HSE06 or at the lower density.", "numerical_checks": "In 24 cases at contacts, r²SCAN single points in VASP came within 0.08 eV of our DFT code's for one segregation energy each and any shift, and a finer k-mesh moved those by up to 0.04 eV. A longer search found no lower site for that energy but for a form of Se in Si that only a dense sheet can take. A slab thinner by a fifth moved four dopants' energies at one contact by up to 0.07 eV from the semiconductor's interior and 0.13 eV from the metal's.", "limits": "This is one ordered interface at 0 K, with one dopant atom in each cell. It has no steps, dislocations, vacancies, clusters or second phases, which can dominate a real sample, and nothing tests whether so much of the dopant would dissolve.", "interface": "Calculated figures here are r²SCAN's, unless another method is named. Pt (fcc, space group Fm-3m, with a = 3.94 Å before straining) is laid with its (001) face on GaN(0001), and its [1 1 0] direction along the semiconductor's [−2 1 1 0]. The semiconductor has r²SCAN's own lattice, and the contact is strained to fit it, by +1.7% along that direction and −1.1% across it, with a shear strain of 3.1%. This orientation was picked because it fits a small cell, and needn't be the one in which a real film grows. The GaN ends in a plane of 8 Ga. The next plane has 9 Pt, and the one over it 9 Pt. The bonds from the semiconductor to the contact, up to 1.2 times the sum of the covalent radii, are 12 Ga–Pt of 2.46 to 3.04 Å. The slab has 24 Å of the semiconductor under 14 Å of the contact. The contact's far face is held on the strained crystal's sites, and is bare. The clean slab is calculated without spin, though r²SCAN would give the contact moments of up to 0.3 μB an atom, which the real metal lacks. Hydrogen closes 6 of the 8 bonds of the semiconductor's far face, and lone pairs fill the rest. A thick or doped crystal would screen the semiconductor's polarisation, but this slab doesn't, so an electron's energy falls by 0.035 eV for each Å of depth. The learned potential PET-MAD searched over where the contact begins and how the two lie, with single atoms of Pt added or removed, and r²SCAN relaxed 4 of its lowest structures. The lowest of those was taken. Short anneals with that potential then found no lower arrangement of the same atoms. The search may have missed a lower structure, and kept only abrupt ones, so any mixing or further reaction of the two crystals is left out. The structure wasn't compared with a measured one.", "definitions": "The segregation energy is that of the cell with C on the lowest site found at the interface, less that with it on the lowest found in one side's interior, both in place of N. It is negative where the dopant prefers the interface, which reaches from about 4.7 Å under the boundary to 4.1 Å over it. The boundary is the height at which GaN, below, meets Pt. The energies in sites count from that lowest site at the interface. Every cell is neutral and has one dopant, so in an interior too the dopants form a sheet. Its carriers can pass to the other side, 1 to 2 nm away, so that reference isn't a bulk crystal's at a set Fermi level. The shift is the doped cell's barrier for electrons less the clean cell's, from the electrostatic potential at the deep atoms of each side, so that it includes any band bending in the first 1 to 2 nm. The barrier for holes changes by as much the other way. A barrier lies between the Fermi level and a band edge of bulk GaN, and is negative where the Fermi level is in that band. It wasn't tried in place of Ga or Pt or as an interstitial, where it may lie lower.", "warnings": ["HSE06 had a coarse k-mesh here, on which other contacts' shifts were up to about 0.1 eV off.", "Inside GaN the dopant trades some charge with Pt, which lowers that reference by an amount that depends on its depth and density.", "Some of these results are doubtful; see the notes after them."], "dopant_density_in_1e14_per_cm2": 1.42, "segregation_energy_eV": {"from the interior of GaN": {"r2SCAN": -0.72, "HSE06": -1.0}}, "electron_barrier_shift_eV": {"r2SCAN": -0.04, "HSE06": -0.03}, "lowest_site_at_the_interface": {"relaxed_in": "r2SCAN", "place": "the second atomic layer of GaN", "sort": "in place of N", "height_over_the_boundary_A": -1.6, "neighbours": "4 Ga at 1.95 to 2.10 Å", "replaces_atom": 129}, "barriers_eV": {"r2SCAN": {"clean": {"for electrons": 1.58, "for holes": 0.77}, "doped": {"for electrons": 1.54, "for holes": 0.81}}, "HSE06": {"clean": {"for electrons": 2.04, "for holes": 1.16}, "doped": {"for electrons": 2.01, "for holes": 1.19}}}, "at_a_lower_density_in_r2SCAN": {"dopant_density_in_1e14_per_cm2": 0.71, "segregation_energy_eV": {"from the interior of GaN": -0.66}, "electron_barrier_shift_eV": 0.0, "neighbours_at_the_interface": "4 Ga at 1.95 to 2.09 Å"}, "sites": [{"relaxed_in": "r2SCAN", "place": "the interior of GaN", "sort": "in place of N", "height_over_the_boundary_A": -12.2, "neighbours": "4 Ga at 1.94 to 1.96 Å", "replaces_atom": 74, "counts_as_the_interface": false, "energy_eV": {"r2SCAN": 0.72, "HSE06": 1.0}, "raises_the_upper_ends_levels_against_the_lowers_by_eV": {"r2SCAN": -1.08}}, {"relaxed_in": "r2SCAN", "place": "the sixth atomic layer of GaN", "sort": "in place of N", "height_over_the_boundary_A": -7.0, "neighbours": "4 Ga at 1.93 to 1.95 Å", "replaces_atom": 138, "counts_as_the_interface": false, "energy_eV": {"r2SCAN": 0.65}, "raises_the_upper_ends_levels_against_the_lowers_by_eV": {"r2SCAN": -0.77}}, {"relaxed_in": "r2SCAN", "place": "the fourth atomic layer of GaN", "sort": "in place of N", "height_over_the_boundary_A": -4.4, "neighbours": "4 Ga at 1.92 to 1.96 Å", "replaces_atom": 122, "counts_as_the_interface": true, "energy_eV": {"r2SCAN": 0.53, "HSE06": 0.66}, "electron_barrier_shift_eV": {"r2SCAN": 0.55, "HSE06": 0.69}}, {"relaxed_in": "r2SCAN", "place": "the second atomic layer of GaN", "sort": "in place of N", "height_over_the_boundary_A": -1.7, "neighbours": "4 Ga at 1.94 to 2.05 Å", "replaces_atom": 159, "counts_as_the_interface": true, "energy_eV": {"r2SCAN": 0.11}, "electron_barrier_shift_eV": {"r2SCAN": 0.07}}, {"relaxed_in": "r2SCAN", "place": "the second atomic layer of GaN", "sort": "in place of N", "height_over_the_boundary_A": -1.6, "neighbours": "4 Ga at 1.95 to 2.10 Å", "replaces_atom": 129, "counts_as_the_interface": true, "energy_eV": {"r2SCAN": 0.0, "HSE06": 0.0}, "electron_barrier_shift_eV": {"r2SCAN": -0.04, "HSE06": -0.03}}, {"relaxed_in": "r2SCAN", "place": "the second atomic layer of GaN", "sort": "in place of N", "height_over_the_boundary_A": -1.6, "neighbours": "4 Ga at 1.94 to 2.11 Å", "replaces_atom": 165, "counts_as_the_interface": true, "energy_eV": {"r2SCAN": 0.05, "HSE06": 0.03}, "electron_barrier_shift_eV": {"r2SCAN": -0.04, "HSE06": -0.03}}, {"relaxed_in": "r2SCAN", "place": "the interface", "sort": "in place of N", "height_over_the_boundary_A": -0.5, "neighbours": "2 Ga at 1.98 to 1.99 Å and 2 Pt at 2.07 to 2.13 Å", "replaces_atom": 129, "moved_off_that_site_A": 1.3, "counts_as_the_interface": true, "energy_eV": {"r2SCAN": 0.12}, "electron_barrier_shift_eV": {"r2SCAN": -0.83}}], "change_in_an_electrons_potential_energy": {"about": "In r²SCAN, with the dopant on that lowest site: the median over the other atoms in slices of 4 Å, against the deep atoms of GaN.", "height_over_the_boundary_A": [-25, -22, -18, -14, -10, -6, -2, 2, 6, 10, 14], "eV": [0.0, 0.0, 0.0, 0.0, 0.0, 0.01, 0.05, 0.03, 0.04, 0.04, 0.04]}, "structures": {"about": "Cartesian positions in Å, both relaxed in r²SCAN. The doped one has the lowest site at the interface, and began from PET-MAD's relaxed structure. Atoms count from 1.", "cell": [[-6.3657, 0.0, 0.0], [3.1829, -11.0258, 0.0], [0.0, 0.0, 54.1248]], "boundary_z": 32.68, "held_atoms": [1, 2, 9, 10, 17, 18, 25, 26, 33, 34, 41, 42, 49, 50, 57, 58, 65, 66, 67, 68, 69, 70, 197, 198, 202, 203, 207, 208, 212, 213, 217, 218, 222, 223, 227, 228, 232, 233, 237, 238], "clean": ["Ga -1.649 -8.306 8.101", "N -3.176 -9.184 7.463", "Ga -1.585 -8.269 13.302", "N -1.578 -8.264 10.058", "Ga -3.175 -9.188 10.697", "N -3.175 -9.186 12.650", "N -1.583 -8.268 15.248", "Ga -3.174 -9.186 15.897", "Ga -3.176 -5.510 8.145", "N 1.597 -6.432 7.519", "Ga -3.175 -5.511 13.305", "N -3.175 -5.512 10.062", "Ga 1.591 -6.435 10.714", "N 1.600 -6.430 12.658", "N -3.174 -5.511 15.250", "Ga 1.600 -6.430 15.896", "Ga -4.839 -2.793 8.101", "N 0.007 -3.677 7.460", "Ga -4.768 -2.756 13.302", "N -4.759 -2.751 10.058", "Ga 0.008 -3.673 10.696", "N 0.008 -3.673 12.649", "N -4.766 -2.755 15.248", "Ga 0.009 -3.673 15.897", "Ga 1.663 -8.306 8.101", "N 0.007 -9.188 7.520", "Ga 1.601 -8.269 13.302", "N 1.593 -8.264 10.058", "Ga 0.008 -9.176 10.714", "N 0.008 -9.187 12.657", "N 1.600 -8.268 15.248", "Ga 0.009 -9.186 15.896", "Ga 0.007 -5.437 8.101", "N -1.583 -6.432 7.519", "Ga 0.008 -5.509 13.302", "N 0.008 -5.519 10.058", "Ga -1.575 -6.435 10.714", "N -1.584 -6.430 12.658", "N 0.009 -5.511 15.248", "Ga -1.582 -6.430 15.896", "Ga -1.513 -2.793 8.100", "N -3.176 -3.670 7.521", "Ga -1.582 -2.756 13.302", "N -1.592 -2.751 10.058", "Ga -3.175 -3.664 10.714", "N -3.175 -3.675 12.658", "N -1.582 -2.755 15.248", "Ga -3.174 -3.673 15.896", "Ga -3.176 -0.007 8.143", "N -4.768 -0.919 7.519", "Ga 0.008 -11.024 13.306", "N 0.008 -11.022 10.061", "Ga -4.771 -0.923 10.715", "N -4.765 -0.917 12.658", "N 0.009 -11.024 15.250", "Ga -4.766 -0.917 15.896", "Ga -3.176 -10.942 8.103", "N -1.583 -0.919 7.519", "Ga -3.175 -11.022 13.302", "N -6.358 -0.009 10.060", "Ga -1.580 -0.923 10.715", "N -1.584 -0.917 12.658", "N -3.174 -11.023 15.248", "Ga -1.582 -0.917 15.896", "H 1.614 -6.422 6.500", "H 0.007 -9.207 6.501", "H -1.600 -6.422 6.501", "H -3.176 -3.690 6.503", "H -4.783 -0.908 6.500", "H -1.569 -0.908 6.500", "Ga -1.582 -8.267 18.490", "N -3.174 -9.186 17.842", "Ga -1.581 -8.267 23.675", "N -1.582 -8.267 20.436", "Ga -3.173 -9.186 21.083", "N -3.173 -9.186 23.029", "Ga -3.174 -5.511 18.489", "N 1.601 -6.430 17.842", "Ga -3.173 -5.510 23.675", "N -3.173 -5.510 20.435", "Ga 1.601 -6.429 21.083", "N 1.601 -6.429 23.029", "Ga -4.765 -2.754 18.490", "N 0.009 -3.673 17.842", "Ga -4.764 -2.754 23.676", "N -4.765 -2.754 20.436", "Ga 0.010 -3.673 21.083", "N 0.010 -3.673 23.029", "Ga 1.601 -8.267 18.490", "N 0.009 -9.186 17.842", "Ga 1.601 -8.267 23.677", "N 1.601 -8.267 20.436", "Ga 0.010 -9.186 21.083", "N 0.010 -9.186 23.029", "Ga 0.009 -5.511 18.490", "N -1.582 -6.430 17.842", "Ga 0.010 -5.510 23.677", "N 0.010 -5.510 20.435", "Ga -1.582 -6.429 21.083", "N -1.581 -6.429 23.029", "Ga -1.582 -2.754 18.490", "N -3.174 -3.673 17.842", "Ga -1.581 -2.754 23.677", "N -1.582 -2.754 20.436", "Ga -3.173 -3.673 21.083", "N -3.173 -3.672 23.029", "Ga 0.009 -11.024 18.489", "N -4.765 -0.917 17.842", "Ga 0.010 -11.023 23.676", "N 0.010 -11.023 20.435", "Ga -4.765 -0.916 21.083", "N -4.764 -0.916 23.029", "Ga -3.174 -11.024 18.490", "N -1.582 -0.917 17.842", "Ga -3.173 -11.023 23.677", "N -3.173 -11.023 20.436", "Ga -1.582 -0.916 21.083", "N -1.581 -0.916 23.029", "Ga -1.578 -8.263 28.872", "N -1.581 -8.267 25.621", "Ga -3.171 -9.185 26.271", "N -3.170 -9.183 28.218", "N -1.579 -8.266 30.824", "Ga -3.178 -9.185 31.473", "Ga -3.167 -5.508 28.869", "N -3.173 -5.510 25.620", "Ga 1.603 -6.428 26.270", "N 1.604 -6.426 28.217", "N -3.170 -5.511 30.820", "Ga 1.592 -6.430 31.453", "Ga -4.758 -2.753 28.869", "N -4.764 -2.753 25.622", "Ga 0.011 -3.672 26.271", "N 0.013 -3.671 28.217", "N -4.758 -2.753 30.820", "Ga 0.006 -3.675 31.456", "Ga 1.599 -8.267 28.858", "N 1.602 -8.267 25.624", "Ga 0.009 -9.186 26.270", "N 0.007 -9.187 28.215", "N 1.591 -8.265 30.801", "Ga 0.012 -9.177 31.518", "Ga 0.006 -5.512 28.859", "N 0.010 -5.510 25.623", "Ga -1.582 -6.430 26.268", "N -1.583 -6.431 28.213", "N 0.000 -5.513 30.800", "Ga -1.574 -6.417 31.553", "Ga -1.584 -2.756 28.863", "N -1.581 -2.754 25.623", "Ga -3.173 -3.673 26.269", "N -3.172 -3.674 28.214", "N -1.585 -2.761 30.807", "Ga -3.156 -3.676 31.552", "Ga 0.010 -11.022 28.869", "N 0.010 -11.023 25.622", "Ga -4.763 -0.917 26.271", "N -4.762 -0.917 28.217", "N -3.171 -0.002 30.818", "Ga -4.757 -0.920 31.513", "Ga -3.171 -11.023 28.862", "N -3.172 -11.023 25.624", "Ga -1.581 -0.916 26.271", "N -1.581 -0.916 28.217", "N -3.174 -11.019 30.809", "Ga -1.581 -0.917 31.478", "Pt -5.027 -0.096 33.865", "Pt -3.083 -0.698 35.826", "Pt -1.148 -1.300 37.790", "Pt 0.633 -9.864 33.857", "Pt 2.572 -10.491 35.839", "Pt -5.024 -0.087 37.796", "Pt -3.259 -8.671 33.889", "Pt -1.310 -9.264 35.825", "Pt 0.619 -9.868 37.797", "Pt -3.611 -2.535 33.824", "Pt -1.676 -3.153 35.820", "Pt 0.269 -3.755 37.783", "Pt -5.552 -1.917 35.837", "Pt -3.612 -2.536 37.802", "Pt -2.194 -4.971 33.781", "Pt -0.267 -5.597 35.822", "Pt 1.691 -6.206 37.783", "Pt 0.285 -3.756 33.900", "Pt -4.130 -4.365 35.827", "Pt -2.202 -4.977 37.805", "Pt -0.780 -7.414 33.814", "Pt 1.151 -8.040 35.834", "Pt -3.257 -8.658 37.789", "Pt 1.698 -6.214 33.901", "Pt -2.718 -6.809 35.821", "Pt -0.793 -7.417 37.802", "Pt -1.132 -1.297 33.884", "Pt -5.579 -1.917 39.753", "Pt -3.666 -2.515 41.731", "Pt -1.760 -3.114 43.702", "Pt 0.139 -3.714 45.656", "Pt -4.325 -4.312 47.625", "Pt -3.101 -0.685 39.761", "Pt -1.191 -1.286 41.730", "Pt -5.650 -1.890 43.699", "Pt -3.751 -2.489 45.656", "Pt -1.849 -3.087 47.625", "Pt 2.557 -10.487 39.753", "Pt -5.079 -0.067 41.729", "Pt -3.175 -0.665 43.702", "Pt -1.275 -1.264 45.656", "Pt -5.739 -1.862 47.625", "Pt -4.165 -4.368 39.757", "Pt -2.252 -4.964 41.733", "Pt -0.346 -5.565 43.701", "Pt 1.554 -6.164 45.656", "Pt -2.910 -6.763 47.625", "Pt -1.687 -3.132 39.764", "Pt 0.224 -3.738 41.731", "Pt -4.236 -4.341 43.700", "Pt -2.336 -4.939 45.656", "Pt -0.435 -5.538 47.625", "Pt -2.748 -6.815 39.761", "Pt -0.837 -7.413 41.732", "Pt 1.069 -8.016 43.700", "Pt -3.397 -8.615 45.656", "Pt -1.496 -9.213 47.625", "Pt -0.271 -5.580 39.762", "Pt 1.640 -6.192 41.731", "Pt -2.821 -6.793 43.701", "Pt -0.922 -7.389 45.656", "Pt 0.980 -7.988 47.625", "Pt -1.333 -9.262 39.760", "Pt 0.578 -9.862 41.730", "Pt 2.484 -10.466 43.699", "Pt -5.166 -0.039 45.656", "Pt -3.264 -0.637 47.625", "Pt 1.143 -8.031 39.757", "Pt -3.310 -8.644 41.729", "Pt -1.406 -9.242 43.702", "Pt 0.493 -9.840 45.656", "Pt 2.395 -10.438 47.625"], "doped": ["Ga -1.649 -8.306 8.119", "N -3.176 -9.184 7.481", "Ga -1.577 -8.255 13.321", "N -1.574 -8.258 10.077", "Ga -3.171 -9.180 10.716", "N -3.167 -9.173 12.669", "N -1.572 -8.248 15.267", "Ga -3.163 -9.166 15.916", "Ga -3.176 -5.510 8.163", "N 1.597 -6.432 7.538", "Ga -3.167 -5.498 13.324", "N -3.172 -5.505 10.081", "Ga 1.595 -6.428 10.733", "N 1.608 -6.416 12.676", "N -3.163 -5.491 15.269", "Ga 1.611 -6.409 15.915", "Ga -4.839 -2.793 8.119", "N 0.007 -3.677 7.479", "Ga -4.760 -2.742 13.321", "N -4.755 -2.744 10.076", "Ga 0.012 -3.666 10.715", "N 0.015 -3.660 12.668", "N -4.755 -2.735 15.268", "Ga 0.020 -3.653 15.916", "Ga 1.663 -8.306 8.119", "N 0.007 -9.188 7.538", "Ga 1.609 -8.255 13.321", "N 1.597 -8.257 10.077", "Ga 0.012 -9.168 10.732", "N 0.015 -9.174 12.676", "N 1.611 -8.248 15.268", "Ga 0.020 -9.165 15.916", "Ga 0.007 -5.437 8.119", "N -1.583 -6.432 7.538", "Ga 0.016 -5.495 13.321", "N 0.011 -5.512 10.077", "Ga -1.571 -6.428 10.733", "N -1.577 -6.416 12.676", "N 0.020 -5.491 15.267", "Ga -1.571 -6.409 15.916", "Ga -1.513 -2.793 8.119", "N -3.176 -3.670 7.540", "Ga -1.574 -2.742 13.321", "N -1.588 -2.744 10.077", "Ga -3.171 -3.657 10.733", "N -3.168 -3.662 12.677", "N -1.572 -2.735 15.268", "Ga -3.163 -3.653 15.916", "Ga -3.176 -0.007 8.162", "N -4.768 -0.919 7.537", "Ga 0.016 -11.010 13.325", "N 0.011 -11.015 10.080", "Ga -4.767 -0.915 10.734", "N -4.758 -0.904 12.677", "N 0.020 -11.004 15.270", "Ga -4.755 -0.897 15.916", "Ga -3.176 -10.942 8.121", "N -1.583 -0.919 7.537", "Ga -3.167 -11.008 13.321", "N -6.354 -0.003 10.078", "Ga -1.575 -0.915 10.734", "N -1.577 -0.904 12.677", "N -3.163 -11.004 15.267", "Ga -1.571 -0.897 15.916", "H 1.614 -6.422 6.519", "H 0.007 -9.206 6.520", "H -1.600 -6.422 6.519", "H -3.176 -3.690 6.521", "H -4.783 -0.908 6.518", "H -1.569 -0.908 6.518", "Ga -1.567 -8.240 18.510", "N -3.159 -9.159 17.862", "Ga -1.559 -8.225 23.697", "N -1.563 -8.233 20.455", "Ga -3.154 -9.151 21.102", "N -3.151 -9.144 23.048", "Ga -3.158 -5.484 18.509", "N 1.615 -6.403 17.861", "Ga -3.149 -5.471 23.699", "N -3.154 -5.478 20.456", "Ga 1.620 -6.395 21.104", "N 1.624 -6.389 23.050", "Ga -4.750 -2.728 18.509", "N 0.024 -3.647 17.862", "Ga -4.741 -2.716 23.696", "N -4.747 -2.722 20.455", "Ga 0.028 -3.641 21.106", "N 0.032 -3.637 23.053", "Ga 1.616 -8.240 18.509", "N 0.024 -9.159 17.862", "Ga 1.624 -8.224 23.699", "N 1.620 -8.233 20.455", "Ga 0.029 -9.151 21.103", "N 0.033 -9.144 23.049", "Ga 0.025 -5.484 18.510", "N -1.567 -6.403 17.862", "Ga 0.034 -5.474 23.705", "N 0.029 -5.478 20.456", "Ga -1.562 -6.395 21.105", "N -1.558 -6.389 23.051", "Ga -1.567 -2.728 18.509", "N -3.159 -3.647 17.862", "Ga -1.561 -2.716 23.697", "N -1.563 -2.722 20.455", "Ga -3.154 -3.640 21.103", "N -3.151 -3.635 23.048", "Ga 0.024 -10.996 18.509", "N -4.751 -0.891 17.862", "Ga 0.032 -10.983 23.689", "N 0.028 -10.990 20.455", "Ga -4.746 -0.884 21.101", "N -4.743 -0.879 23.046", "Ga -3.159 -10.996 18.509", "N -1.567 -0.891 17.862", "Ga -3.151 -10.983 23.690", "N -3.155 -10.990 20.455", "Ga -1.563 -0.884 21.101", "N -1.560 -0.879 23.046", "Ga -1.548 -8.226 28.881", "N -1.556 -8.218 25.643", "Ga -3.147 -9.139 26.286", "N -3.145 -9.133 28.230", "N -1.537 -8.273 30.827", "Ga -3.156 -9.131 31.493", "Ga -3.114 -5.445 28.979", "N -3.143 -5.465 25.644", "Ga 1.642 -6.379 26.311", "N 1.661 -6.370 28.266", "C -3.117 -5.444 31.084", "Ga 1.604 -6.407 31.476", "Ga -4.744 -2.694 28.871", "N -4.737 -2.711 25.643", "Ga 0.035 -3.628 26.288", "N 0.034 -3.624 28.231", "N -4.787 -2.661 30.812", "Ga 0.006 -3.635 31.448", "Ga 1.627 -8.222 28.881", "N 1.628 -8.215 25.647", "Ga 0.036 -9.140 26.283", "N 0.039 -9.138 28.224", "N 1.599 -8.242 30.822", "Ga 0.039 -9.172 31.522", "Ga 0.046 -5.465 28.879", "N 0.041 -5.471 25.656", "Ga -1.559 -6.383 26.302", "N -1.554 -6.381 28.252", "N 0.040 -5.476 30.810", "Ga -1.486 -6.442 31.526", "Ga -1.557 -2.695 28.868", "N -1.560 -2.712 25.643", "Ga -3.149 -3.634 26.299", "N -3.150 -3.628 28.249", "N -1.558 -2.672 30.802", "Ga -3.170 -3.517 31.508", "Ga 0.032 -10.975 28.875", "N 0.034 -10.976 25.632", "Ga -4.740 -0.869 26.278", "N -4.741 -0.861 28.219", "N -3.159 0.024 30.821", "Ga -4.759 -0.852 31.526", "Ga -3.148 -10.970 28.871", "N -3.149 -10.976 25.634", "Ga -1.558 -0.869 26.279", "N -1.557 -0.860 28.220", "N -3.162 -10.951 30.816", "Ga -1.555 -0.852 31.477", "Pt -5.159 -0.055 33.877", "Pt -3.214 -0.680 35.841", "Pt -1.270 -1.310 37.780", "Pt 0.513 -9.839 33.887", "Pt 2.451 -10.479 35.860", "Pt -5.144 -0.078 37.809", "Pt -3.379 -8.649 33.910", "Pt -1.438 -9.242 35.850", "Pt 0.510 -9.857 37.807", "Pt -3.765 -2.479 33.826", "Pt -1.832 -3.179 35.763", "Pt 0.141 -3.741 37.776", "Pt -5.696 -1.900 35.839", "Pt -3.732 -2.532 37.793", "Pt -2.370 -4.944 33.597", "Pt -0.429 -5.562 35.810", "Pt 1.573 -6.174 37.783", "Pt 0.148 -3.724 33.896", "Pt -4.272 -4.343 35.816", "Pt -2.323 -4.957 37.806", "Pt -0.905 -7.405 33.851", "Pt 1.033 -8.025 35.868", "Pt -3.365 -8.635 37.804", "Pt 1.540 -6.215 33.949", "Pt -2.847 -6.765 35.813", "Pt -0.910 -7.387 37.806", "Pt -1.271 -1.267 33.895", "Pt -5.670 -1.915 39.755", "Pt -3.716 -2.512 41.737", "Pt -1.777 -3.110 43.704", "Pt 0.139 -3.714 45.656", "Pt -4.325 -4.312 47.625", "Pt -3.188 -0.684 39.756", "Pt -1.241 -1.280 41.732", "Pt -5.668 -1.887 43.701", "Pt -3.751 -2.489 45.656", "Pt -1.849 -3.087 47.625", "Pt 2.469 -10.481 39.758", "Pt -5.127 -0.065 41.725", "Pt -3.194 -0.662 43.701", "Pt -1.275 -1.264 45.656", "Pt -5.739 -1.862 47.625", "Pt -4.251 -4.355 39.763", "Pt -2.298 -4.959 41.741", "Pt -0.362 -5.565 43.703", "Pt 1.554 -6.164 45.656", "Pt -2.910 -6.763 47.625", "Pt -1.778 -3.123 39.769", "Pt 0.175 -3.732 41.738", "Pt -4.253 -4.341 43.706", "Pt -2.336 -4.939 45.656", "Pt -0.435 -5.538 47.625", "Pt -2.833 -6.798 39.770", "Pt -0.879 -7.409 41.733", "Pt 1.051 -8.017 43.701", "Pt -3.397 -8.615 45.656", "Pt -1.496 -9.213 47.625", "Pt -0.357 -5.562 39.766", "Pt 1.595 -6.186 41.735", "Pt -2.838 -6.794 43.704", "Pt -0.922 -7.389 45.656", "Pt 0.980 -7.988 47.625", "Pt -1.421 -9.248 39.762", "Pt 0.529 -9.857 41.721", "Pt 2.465 -10.464 43.698", "Pt -5.166 -0.039 45.656", "Pt -3.264 -0.637 47.625", "Pt 1.060 -8.014 39.752", "Pt -3.357 -8.637 41.734", "Pt -1.423 -9.244 43.700", "Pt 0.493 -9.840 45.656", "Pt 2.395 -10.438 47.625"]}, "notes_on_the_results": {"warnings": ["The clean cell has a built-in field, so its band edges are followed to the boundary, and in r²SCAN its barriers change by 0.03 eV for each Å by which that is placed differently.", "With spin, a site in the sixth atomic layer of GaN kept a moment, but the metal turned magnetic too. It is given without spin, and so lies somewhat too high."]}, "run_times": ["r²SCAN relaxation in our DFT code, 25 runs (238 atoms): 536 to 2,290 s each on 16 vCPUs (AMD EPYC).", "search of the dopant's sites with the learned potential PET-MAD (238 atoms): 380 s on 16 vCPUs (Intel Xeon).", "r²SCAN single point in our DFT code, 11 runs (238 atoms): 640 to 3,077 s each on 32 vCPUs (AMD EPYC).", "r²SCAN relaxation in our DFT code, 3 runs (238 to 476 atoms): 587 to 2,151 s each on 32 vCPUs (AMD EPYC).", "run in our DFT code that needed a larger machine, 4 runs (238 to 476 atoms): 619 to 2,216 s each on 60 vCPUs (AMD EPYC, Intel Xeon).", "r²SCAN single point in our DFT code, 4 runs (238 to 476 atoms): 804 to 3,435 s each on 60 vCPUs (AMD EPYC, Intel Xeon).", "HSE06 single point in our DFT code, 8 runs (238 atoms): 445 to 661 s each on 32 vCPUs (AMD EPYC, Intel Xeon).", "r²SCAN single point in our DFT code, 10 runs (238 atoms): 238 to 342 s each on 16 vCPUs (AMD EPYC, Intel Xeon).", "run in our DFT code that needed a larger machine, 3 runs (238 to 476 atoms): 498 to 2,035 s each on 32 vCPUs (AMD EPYC).", "HSE06 single point in our DFT code, 2 runs (238 atoms): 639 to 683 s each on 60 vCPUs (Intel Xeon).", "r²SCAN relaxation in our DFT code (476 atoms): 1,439 s on 60 vCPUs (Intel Xeon).", "r²SCAN band edges of a bulk crystal in our DFT code, 2 runs (4 atoms): 7 to 9 s each on 16 vCPUs (AMD EPYC).", "HSE06 band edges of a bulk crystal in our DFT code (4 atoms): 11 s on 16 vCPUs (AMD EPYC)."]}